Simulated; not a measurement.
{"formula": "SrH2", "space_group": "Pnma", "property": "relaxed structure and ground state", "method": {"name": "r²SCAN+D4", "program": "dft", "in_general": "The crystal is relaxed with density functional theory in a plane-wave PAW code, using r²SCAN+D4, with spin. That is r²SCAN, a meta-GGA functional, with the D4 correction for dispersion forces. DFT starts from a learned potential's guess (PET-MAD or PET-OMat) where that lies near the starting structure, and from the starting structure too where the guess goes far. A few collinear magnetic orders are tried wherever a moment survives, and the relaxation keeps the starting symmetry unless such an order lowers it. All this is at 0 K, for perfectly ordered crystals, without zero-point energy, spin–orbit coupling or a Hubbard U. D4 adds an attraction between pairs of atoms, whose strength goes by their elements, their numbers of neighbours and their estimated charges, and a term for triples. For many elements the pairs' strength can change abruptly with the number of neighbours, which put steps of up to 40 meV per atom in the energies of their measured crystals as we scaled the cells. Such steps turned up with Be, Na, Mg, K, Ca, Cr, Mn, Fe, Co, Ni, Rb, Sr, Tc, Ru, Pd, In, Sn, Cs, Ba, Eu, Re, Os, Tl and Pb, though seldom with some of them. Smaller ones, of up to about 7 meV per atom, also turned up with some of the other elements, most often Mo and W."}, "notes": ["The dispersion term of r²SCAN+D4 can change abruptly with an atom's number of neighbours. As we scaled measured crystals' cells, this put steps of up to 14 meV per atom in the energies of some with Sr. We didn't check this crystal or its elements' references for such a step. One could make its cell and energy wrong."], "structure": {"cell": {"a": 6.305, "b": 3.822, "c": 7.258}, "sites": [["Sr", "4c", 0.2394, 0.25, 0.1118], ["H", "4c", 0.3545, 0.25, 0.4281], ["H", "4c", 0.4732, 0.25, 0.8218]], "relaxed_in": "r²SCAN+D4", "starting_structure": "a measured one, of the deuterated compound, from the Crystallography Open Database", "before_relaxation": {"space_group": "Pnma", "cell": {"a": 6.361, "b": 3.857, "c": 7.303}, "sites": [["Sr", "4c", 0.2393, 0.25, 0.1105], ["H", "4c", 0.37, 0.25, 0.42], ["H", "4c", 0.45, 0.25, 0.83]]}}, "values": {"volume_Å3_per_atom": 14.57, "density_g_per_cm3": 3.4, "formation_energy_eV_per_atom": -0.709, "band_gap_eV": 3.64, "least_direct_gap_eV": 4.36, "magnetic_order": "none"}, "measured": ["Measured at 293 K: a = 6.361 Å, b = 3.857 Å and c = 7.303 Å (European Journal of Solid State and Inorganic Chemistry 33, 453, 1996; COD 4030810). That crystal had deuterium in place of hydrogen. The relaxed volume is 2.4% smaller. In the measured cell, the relaxed fractional coordinates put every atom but H within 0.01 Å of its measured place, and every H within 0.16 Å."], "notes_on_the_results": {"notes": ["Relaxed SrH₂: space group Pnma, 12 atoms in the primitive cell, 14.57 Å³ per atom, 3.40 g/cm³", "Neighbours: Sr has 9 H at 2.40 to 2.79 Å. H1 has 4 Sr (2 at 2.40, 1 at 2.41 and 1 at 2.44 Å). H2 has 5 Sr (1 at 2.57, 2 at 2.68 and 2 at 2.79 Å). The shortest Sr–Sr distance is 3.74 Å.", "DFT ends in this structure both from the starting structure and from a learned potential's guess.", "Formation energy: −0.709 eV per atom, from fcc Sr (space group Fm-3m, ferromagnetic in r²SCAN+D4, unlike the real metal; the moments lower it by about 8 meV per atom) and H₂ molecules.", "Magnetism: no moments survive from a start with parallel spins.", "Band gap (r²SCAN+D4): 3.64 eV, indirect, from Γ to a point near k = (0.46, 0.36, 0). The least direct gap is 4.36 eV, at a point near k = (0, 0, 0.28). Here k is in the reciprocal axes of the conventional cell."]}, "run_times": {"this_calculation": ["r²SCAN+D4 single point, 3 runs (12 atoms): from 7 s (54 k-points, spin-polarised) to 8 s (224 k-points) on 4 vCPUs (Intel Xeon), summing to 22 s.", "r²SCAN+D4 relaxation, 2 runs (12 atoms): 6 s (45 k-points, 4 steps) and 7 s (54 k-points, 5 steps) on 4 vCPUs (Intel Xeon).", "r²SCAN+D4 single point with band energies, 2 runs (12 atoms, 54 k-points): 5 s (bands at 31 k-points) and 9 s (bands at 88 k-points) on 4 vCPUs (Intel Xeon).", "Together these used 3.3 vCPU-minutes."]}}